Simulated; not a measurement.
{"material": "amorphous SiO₂/largely crystalline HfO₂ with an oxide layer of 75% In and 25% Ca", "family": "dipole layers between amorphous silica and largely crystalline hafnia", "design": {"dopant": "Ca", "codopant": "In", "share": 75}, "added_cations_1e14_per_cm2": {"Ca": 1.81, "In": 5.44}, "method": "Learned potentials made this structure. NEP89 quenched the two films, and PET-MAD relaxed them, and then, with every mass set to 25 u, melted the middle of the stack at 5000 K, held it at 3200 K for 4.5 ps, cooled it to 1400 K in 9 ps and then to 100 K, and relaxed it. r²SCAN at 500 eV (PAW, Γ point, dipole correction) then relaxed it for up to 12 steps, towards 0.12 eV/Å. Atoms tagged 0 stayed where the potentials put them, and those tagged 2 moved as one body. The undoped stacks' and crystalline oxides' values were calculated beforehand in the DFT code, with the same PAW files. A threshold shift is the vacuum step of a blank, which is the same stack with a layer of HfO₂, less this stack's.", "check_against_measurements": "This method missed its check: for six elements, differences between mean shifts were 0.32 V off, where 0.25 was allowed and predicting no change gives 0.44. That supports a large change's direction, and not its size. The other quantities are unchecked. No measured shift was compared for Ca. No measured shift was compared for In.", "limits": "There is no silicon channel, gate metal or fixed charge, and the layer was put at the interface by hand. The potentials have no explicit long-range electrostatics. PET-MAD's energies favour large dipoles more than r²SCAN's do, so it probably exaggerates differences between layers. The slab's free faces can set its gap. The melt's height is fixed by an assumed volume for each oxide, which the added thickness mostly repeats.", "note": "This is one small glass. Its step scatters from glass to glass by 0.6 to 1.2 V, depending on the layer, so only the mean of many is a prediction. A state's shares are as the DFT code divides it among the atoms, and another division would give other shares.", "zero_of_the_shifts": "The blank only adds HfO₂ to HfO₂, which should shift nothing, yet its vacuum step lies 0.26 ± 0.05 V from that of the stack with no layer, for an unknown cause. So the zero of these shifts is unsure by about that much, and those from the blank were mostly more negative than the measured ones.", "threshold_shift_of_all_cells_V": {"mean": -0.485, "standard_error": 0.079, "cells": 127, "mean_from_the_stack_with_no_layer": -0.219}, "r2SCAN": {"vacuum_step_hafnia_less_silica_eV": -1.472, "slab_gap_eV": 3.37, "highest_filled_state_shares": {"Si": 0.01, "O": 0.95, "Hf": 0.03, "In": 0.01, "Ca": 0.0}, "lowest_empty_state_shares": {"Si": 0.05, "O": 0.51, "Hf": 0.02, "In": 0.41, "Ca": 0.01}, "threshold_shift_V": -0.144, "largest_force_left_eV_per_angstrom": 0.11, "dopants": {"Ca": {"effective_coordination_number": 4.94, "oxygen_bond_angstrom": 2.399, "share_of_its_oxygens_on_Si": 0.73, "share_of_its_oxygens_on_Hf": 0.45}, "In": {"effective_coordination_number": 4.4, "oxygen_bond_angstrom": 2.105, "share_of_its_oxygens_on_Si": 0.58, "share_of_its_oxygens_on_Hf": 0.38}}, "Si_O_Si_bridges": 40, "oxygens_on_one_Si": 16, "O_O_bonds": 0}, "structure_from_the_learned_potentials": {"cell_angstrom": [10.5, 10.5, 29.0], "elements": "Si O Si O O O O O O Si O O O O Si Si O Si O Si O O O O Si O Si Si O O Si O O Si Si Si O O O Si O Si O O O Si Si Si Si O O O O O O O O O O O Si Si O O Si O O Si O O O O Hf O O O O O O O O O O O Hf Hf Hf O Hf O O O O O Hf Hf O O Hf O Hf O O O Hf O O O O Hf Hf O O Hf O O O O Hf Hf O O Hf Hf O O Hf O O Hf O O O Hf Hf O O O Hf O Hf O Hf O O In In In Ca Ca O O In O O O O O In In O O O", "tags": "1110101011001010111000011000011000001001101011011110011011100010000111001111212221121112122211122121222212112221222121112112111221111221122122221111111111111111111", "positions_angstrom": [[7.082, 2.895, 13.617], [0.113, 0.788, 10.585], [0.568, 0.243, 12.069], [9.895, 1.526, 6.347], [3.924, 5.198, 12.293], [2.95, 8.216, 5.625], [3.419, 2.736, 12.714], [3.954, 6.67, 9.049], [9.845, 10.242, 13.047], [8.885, 0.637, 14.134], [7.539, 0.433, 5.578], [5.524, 9.154, 5.55], [7.355, 8.162, 11.982], [8.316, 4.594, 7.99], [6.559, 9.201, 11.085], [4.426, 3.384, 8.873], [5.984, 3.437, 12.546], [6.994, 5.264, 8.795], [1.082, 4.06, 12.923], [0.412, 2.685, 6.89], [1.203, 8.597, 7.536], [1.874, 0.763, 8.514], [1.94, 2.366, 6.473], [4.228, 7.693, 12.968], [8.038, 6.212, 15.284], [10.326, 4.081, 6.325], [7.068, 9.426, 6.02], [8.041, 10.284, 8.619], [0.317, 2.795, 8.519], [7.696, 4.934, 16.21], [1.855, 2.833, 12.294], [9.375, 7.399, 7.57], [2.1, 6.208, 7.119], [9.219, 7.242, 5.953], [4.06, 9.236, 6.279], [2.875, 1.327, 7.324], [7.703, 1.391, 13.296], [3.12, 4.274, 8.544], [8.546, 5.795, 5.628], [3.107, 6.503, 12.848], [6.268, 2.702, 15.009], [1.636, 7.568, 6.346], [6.388, 6.766, 8.231], [5.764, 4.244, 8.519], [7.278, 5.412, 10.343], [4.509, 3.689, 11.995], [8.265, 1.59, 6.455], [5.124, 7.711, 8.688], [0.696, 6.781, 10.761], [4.524, 3.189, 10.462], [7.534, 10.097, 10.128], [0.289, 7.352, 5.42], [3.415, 0.221, 6.28], [5.548, 10.058, 12.06], [10.034, 6.252, 11.7], [9.588, 9.929, 8.284], [2.366, 6.498, 14.33], [5.396, 8.496, 10.108], [8.295, 10.062, 15.213], [7.849, 1.303, 8.034], [10.303, 8.498, 8.334], [2.657, 5.803, 8.594], [1.405, 5.855, 9.621], [7.112, 9.356, 7.652], [8.732, 4.411, 6.446], [4.313, 8.902, 7.83], [8.168, 8.371, 5.418], [1.003, 1.741, 9.562], [1.796, 2.64, 10.665], [0.124, 8.069, 9.881], [4.19, 2.051, 7.97], [7.878, 3.098, 5.954], [4.714, 2.596, 16.203], [8.294, 3.98, 13.432], [0.838, 2.832, 19.076], [0.887, 8.371, 19.572], [0.839, 4.239, 23.581], [4.39, 0.796, 19.954], [4.341, 4.24, 23.581], [0.84, 9.489, 23.581], [9.592, 1.83, 21.572], [4.628, 8.428, 15.943], [2.669, 0.336, 17.956], [7.841, 9.488, 23.58], [8.259, 9.219, 17.18], [4.481, 4.793, 18.356], [6.333, 7.613, 19.447], [4.342, 9.488, 23.581], [4.335, 9.538, 17.6], [6.092, 9.806, 21.761], [6.089, 1.832, 21.572], [9.592, 9.805, 21.76], [7.875, 5.95, 19.926], [0.874, 3.564, 16.042], [2.564, 7.208, 19.415], [2.59, 8.338, 23.152], [4.338, 7.048, 23.519], [4.136, 5.834, 19.999], [9.592, 3.088, 23.154], [10.046, 8.192, 17.332], [4.341, 5.673, 22.051], [7.843, 4.239, 23.582], [7.843, 7.047, 23.522], [4.342, 1.798, 23.528], [9.775, 7.102, 19.375], [2.591, 4.557, 21.763], [2.538, 8.281, 17.548], [4.366, 8.376, 19.329], [9.592, 4.552, 21.759], [6.091, 3.088, 23.154], [9.592, 8.337, 23.152], [7.774, 0.746, 19.924], [0.841, 7.046, 23.525], [4.342, 0.426, 22.055], [2.585, 7.084, 21.567], [6.044, 6.17, 18.123], [0.842, 1.798, 23.527], [0.991, 10.024, 15.881], [7.775, 4.772, 18.173], [0.929, 9.664, 17.914], [2.593, 1.836, 21.573], [6.336, 9.203, 17.994], [9.62, 1.612, 19.388], [2.591, 3.09, 23.156], [0.873, 0.483, 19.89], [0.959, 5.835, 19.906], [2.531, 1.697, 19.421], [6.092, 4.556, 21.763], [6.092, 7.081, 21.569], [6.095, 1.618, 19.3], [8.577, 3.002, 18.519], [2.629, 5.774, 17.828], [5.406, 1.072, 17.446], [7.842, 0.423, 22.054], [0.841, 5.675, 22.051], [9.783, 1.82, 14.791], [8.216, 8.385, 19.208], [7.841, 1.797, 23.523], [0.843, 0.425, 22.054], [7.725, 7.622, 16.059], [7.843, 5.672, 22.052], [9.594, 7.081, 21.569], [6.091, 8.338, 23.151], [2.592, 9.809, 21.764], [1.758, 9.677, 11.926], [1.275, 1.519, 15.419], [8.03, 6.07, 12.085], [3.533, 6.666, 16.028], [6.234, 8.459, 14.122], [0.341, 8.065, 14.934], [1.224, 1.463, 12.96], [9.592, 0.234, 17.903], [0.894, 4.498, 17.899], [2.026, 7.069, 11.744], [3.294, 1.711, 15.364], [7.117, 6.37, 13.947], [6.066, 3.559, 18.781], [3.522, 3.014, 18.252], [10.142, 4.088, 14.409], [3.689, 9.255, 11.761], [9.641, 5.601, 18.021], [4.469, 4.689, 16.302], [9.629, 6.13, 14.857]]}, "structure_after_r2SCAN": {"cell_angstrom": [10.5, 10.5, 29.0], "elements": "Si O Si O O O O O O Si O O O O Si Si O Si O Si O O O O Si O Si Si O O Si O O Si Si Si O O O Si O Si O O O Si Si Si Si O O O O O O O O O O O Si Si O O Si O O Si O O O O Hf O O O O O O O O O O O Hf Hf Hf O Hf O O O O O Hf Hf O O Hf O Hf O O O Hf O O O O Hf Hf O O Hf O O O O Hf Hf O O Hf Hf O O Hf O O Hf O O O Hf Hf O O O Hf O Hf O Hf O O In In In Ca Ca O O In O O O O O In In O O O", "tags": "1110101011001010111000011000011000001001101011011110011011100010000111001111212221121112122211122121222212112221222121112112111221111221122122221111111111111111111", "positions_angstrom": [[7.264, 2.766, 13.373], [0.126, 0.813, 10.546], [0.691, 0.209, 11.953], [9.895, 1.526, 6.347], [4.084, 5.203, 12.074], [2.95, 8.216, 5.625], [3.491, 2.809, 12.689], [3.954, 6.67, 9.049], [10.02, 10.119, 12.93], [9.015, 0.519, 13.959], [7.539, 0.433, 5.578], [5.524, 9.154, 5.55], [7.48, 8.069, 11.87], [8.316, 4.594, 7.99], [6.659, 9.151, 11.058], [4.426, 3.384, 8.873], [6.102, 3.365, 12.407], [6.99, 5.264, 8.769], [1.104, 4.04, 12.743], [0.412, 2.685, 6.89], [1.203, 8.597, 7.536], [1.874, 0.763, 8.514], [1.94, 2.366, 6.473], [4.357, 7.674, 12.841], [8.23, 6.057, 15.091], [10.326, 4.081, 6.325], [7.068, 9.426, 6.02], [8.041, 10.284, 8.619], [0.317, 2.795, 8.519], [7.991, 4.69, 15.926], [1.946, 2.832, 12.197], [9.375, 7.399, 7.57], [2.1, 6.208, 7.119], [9.219, 7.242, 5.953], [4.06, 9.236, 6.279], [2.875, 1.327, 7.324], [7.919, 1.283, 13.02], [3.12, 4.274, 8.544], [8.546, 5.795, 5.628], [3.263, 6.48, 12.671], [6.518, 2.497, 14.778], [1.636, 7.568, 6.346], [6.383, 6.765, 8.213], [5.764, 4.244, 8.519], [7.292, 5.398, 10.309], [4.618, 3.664, 11.91], [8.265, 1.59, 6.455], [5.125, 7.711, 8.684], [0.759, 6.815, 10.735], [4.572, 3.065, 10.423], [7.592, 10.096, 10.132], [0.289, 7.352, 5.42], [3.415, 0.221, 6.28], [5.718, 10.012, 12.092], [10.134, 6.354, 11.745], [9.588, 9.929, 8.284], [2.553, 6.378, 14.154], [5.433, 8.519, 10.09], [8.374, 9.93, 14.991], [7.849, 1.303, 8.034], [10.303, 8.498, 8.334], [2.657, 5.803, 8.594], [1.398, 5.845, 9.605], [7.112, 9.356, 7.652], [8.732, 4.411, 6.446], [4.313, 8.902, 7.83], [8.168, 8.371, 5.418], [1.023, 1.744, 9.532], [1.912, 2.596, 10.586], [0.154, 8.088, 9.871], [4.19, 2.051, 7.97], [7.878, 3.098, 5.954], [4.893, 2.38, 15.872], [8.459, 3.861, 13.174], [1.161, 2.609, 18.742], [1.238, 8.134, 19.22], [1.23, 4.004, 23.198], [4.773, 0.583, 19.545], [4.732, 4.004, 23.198], [1.231, 9.253, 23.199], [9.983, 1.594, 21.189], [4.999, 8.3, 15.716], [2.978, 0.162, 17.572], [8.232, 9.252, 23.198], [8.581, 9.046, 16.937], [4.835, 4.61, 17.96], [6.664, 7.396, 19.11], [4.733, 9.252, 23.198], [4.691, 9.415, 17.337], [6.482, 9.57, 21.379], [6.48, 1.597, 21.189], [9.983, 9.569, 21.378], [8.234, 5.706, 19.565], [1.163, 3.34, 15.757], [2.934, 7.015, 19.072], [2.981, 8.102, 22.769], [4.728, 6.812, 23.136], [4.521, 5.627, 19.623], [9.983, 2.853, 22.771], [10.361, 7.954, 17.039], [4.732, 5.437, 21.668], [8.234, 4.003, 23.199], [8.234, 6.811, 23.139], [4.733, 1.563, 23.145], [10.131, 6.863, 18.983], [2.982, 4.322, 21.38], [2.905, 8.107, 17.222], [4.714, 8.179, 19.016], [9.983, 4.317, 21.376], [6.482, 2.852, 22.772], [9.983, 8.102, 22.77], [8.17, 0.46, 19.568], [1.232, 6.811, 23.142], [4.733, 0.19, 21.673], [2.976, 6.848, 21.185], [6.4, 5.966, 17.766], [1.233, 1.562, 23.144], [1.246, 9.767, 15.514], [8.1, 4.504, 17.878], [1.278, 9.417, 17.546], [2.984, 1.6, 21.19], [6.686, 9.127, 17.796], [9.984, 1.378, 19.034], [2.982, 2.854, 22.773], [1.252, 0.25, 19.52], [1.333, 5.597, 19.53], [2.886, 1.489, 19.052], [6.483, 4.32, 21.38], [6.483, 6.845, 21.187], [6.519, 1.385, 18.91], [8.77, 2.673, 18.21], [2.985, 5.614, 17.49], [5.695, 0.898, 17.081], [8.233, 0.187, 21.671], [1.232, 5.439, 21.669], [9.9, 1.663, 14.689], [8.558, 8.142, 18.903], [8.232, 1.561, 23.141], [1.234, 0.19, 21.672], [7.979, 7.442, 15.908], [8.234, 5.436, 21.669], [9.985, 6.845, 21.187], [6.482, 8.102, 22.768], [2.983, 9.574, 21.381], [1.907, 9.696, 11.719], [1.484, 1.296, 15.146], [8.15, 5.949, 12.014], [3.872, 6.553, 15.725], [6.508, 8.431, 14.003], [0.592, 7.834, 14.437], [1.351, 1.429, 12.854], [9.97, 0.034, 17.533], [1.305, 4.294, 17.588], [2.12, 7.087, 11.668], [3.531, 1.399, 15.042], [7.212, 6.247, 13.838], [6.34, 3.334, 18.451], [3.783, 2.853, 17.85], [10.243, 3.911, 14.295], [3.845, 9.304, 11.73], [9.978, 5.294, 17.691], [4.748, 4.519, 15.922], [9.791, 5.989, 14.597]]}, "run_times": ["melt and quench of 2 cells with the learned potential PET-MAD, 64 runs (163 atoms): 2,152 to 5,158 s each on 4 vCPUs (AMD EPYC, Intel Xeon).", "r²SCAN relaxation, 127 runs (163 atoms): 127 to 1,056 s each on 16 vCPUs (AMD EPYC, Intel Xeon).", "HSE06 single point, 4 runs (163 atoms): 449 to 488 s each on 16 vCPUs (AMD EPYC)."]}